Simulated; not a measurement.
{"formula": "La2Ag2Sn3", "space_group": "Cmcm", "property": "relaxed structure and formation energy", "method": {"name": "r²SCAN", "program": "dft", "known_error": "On alloys and other crystals with few anions or none in our tests, it missed measured formation enthalpies by 0.05 eV per atom and volumes by 1.5% on average. Its competing phases and elements may have used any of our builds. Put on one zero, their energies agreed within 0.13 meV per atom in nine of ten, but about one magnetic run in fifty ended in another state."}, "notes": ["A learned potential took the relaxation's first steps, and DFT finished it. No distortion of lower symmetry was looked for, except any that an order of spins or orbitals brings, so the crystal may be unstable against one.", "The values with spin–orbit coupling rest on a further run, with no atom moved. All the others leave it out.", "The hull is built from a list of measured and predicted phases of these elements, in the same method. Most of those were relaxed by a learned potential and then loosely by DFT, which in a few left the potential's cell as it was.", "In our tests the cohesive energies of 22 transition metals missed by 0.4 eV per atom on average, and a compound carries its elements' errors in proportion.", "The states at the Fermi level are averaged over about 0.1 eV.", "A label such as La1 counts that element's sites, in the structure's order.", "The formation energy is relative to double hcp La, fcc Ag and grey Sn.", "Our list of phases has no other structure of this formula, so none was compared.", "r²SCAN puts grey tin, the reference for Sn, about 0.1 eV per atom too far below white tin, the metal (against the real difference in Mehl et al., arXiv:2010.07168). So a metal's formation energy can be about 0.1 eV too high for each Sn atom, as our fit to measured intermetallics also finds, with a wide scatter. That changes its energy above the hull only where elemental Sn is a competing phase."], "structure": {"cell": {"a": 4.799, "b": 20.461, "c": 7.526}, "sites": [["La", "4c", 0, 0.0496, 0.25], ["La", "4c", 0, 0.8415, 0.25], ["Ag", "8f", 0, 0.3056, 0.5573], ["Sn", "4c", 0, 0.2201, 0.25], ["Sn", "8f", 0, 0.4344, 0.0594]], "relaxed_in": "r²SCAN", "before_relaxation": {"source": "a calculated one from the Alexandria database", "space_group": "Cmcm", "cell": {"a": 4.81, "b": 20.505, "c": 7.56}, "sites": [["La", "4c", 0, 0.0481, 0.25], ["La", "4c", 0, 0.8419, 0.25], ["Ag", "8f", 0, 0.3048, 0.555], ["Sn", "4c", 0, 0.2186, 0.25], ["Sn", "8f", 0, 0.434, 0.0585]]}}, "values": {"formation_energy_eV_per_atom": -0.653, "energy_above_hull_meV_per_atom": 9, "cohesive_energy_eV_per_atom": 3.99, "band_gap_eV": 0.0, "states_at_fermi_level_per_eV_per_atom": 0.26, "unenhanced_sommerfeld_coefficient_mJ_per_K2_per_mol_of_atoms": 0.61, "density_g_per_cm3": 7.64, "volume_Å3_per_atom": 26.4, "magnetic_order": "none", "formation_energy_with_spin_orbit_eV_per_atom": -0.655, "band_gap_with_spin_orbit_eV": 0.0, "states_at_fermi_level_with_spin_orbit_per_eV_per_atom": 0.26, "dimensions_of_bonding": 3, "is_polar": false, "nearest_neighbours_Å": {"Ag–Sn": 2.78, "La–Ag": 3.34, "La–Sn": 3.36}, "neighbours": {"La1": "9 Sn (4 at 3.36, 1 at 3.49 and 4 at 3.66 Å)", "La2": "6 Ag (2 at 3.34 and 4 at 3.41 Å) and 6 Sn (4 at 3.38 and 2 at 3.45 Å) [2 more Sn at 3.97 Å]", "Ag": "4 Sn (1 at 2.78, 2 at 2.85 and 1 at 2.90 Å), 1 Ag at 2.90 Å and 3 La (1 at 3.34 and 2 at 3.41 Å)", "Sn1": "6 Ag (4 at 2.85 and 2 at 2.90 Å) and 3 La (2 at 3.45 and 1 at 3.49 Å) [2 more La at 3.97 Å]", "Sn2": "1 Ag at 2.78 Å, 2 Sn at 2.83 and 2.87 Å and 6 La (2 at 3.36, 2 at 3.38 and 2 at 3.66 Å)"}, "lowest_mixture_of_other_formulas": [{"formula": "La3Ag4Sn4", "space_group": "Immm", "share_of_atoms": 0.786, "formation_energy_eV_per_atom": -0.645, "structure_is_from": "the Materials Project"}, {"formula": "La3Sn7", "space_group": "Cmmm", "share_of_atoms": 0.143, "formation_energy_eV_per_atom": -0.666, "structure_is_from": "the Materials Project"}, {"formula": "La2Sn3", "space_group": "P-1", "share_of_atoms": 0.071, "formation_energy_eV_per_atom": -0.837, "structure_is_from": "the Materials Project"}], "energy_above_that_mixture_meV_per_atom": 9}, "notes_on_the_results": {"notes": ["The relaxed crystal is itself among the listed phases, one from Alexandria.", "No lower state came from starting with parallel spins.", "It has no gap, as the valence and conduction bands overlap, by at least 0.68 eV.", "With spin–orbit coupling it has no gap, as the valence and conduction bands overlap by at least 0.66 eV. Without it there is none, as they overlap by at least 0.68 eV. The two overlaps come from different k-points, so a change in them needn't all be the coupling's."]}, "run_times": {"relaxation_and_ground_state": ["The learned potential PET-MAD, first guess at the structure, which DFT may not use (14 atoms): 16 s on 4 vCPUs (AMD EPYC).", "r²SCAN single point, 5 runs (14 atoms): from 17 s (135 k-points, light settings) to 60 s (135 k-points, spin-polarised, light settings) on 4 vCPUs (Intel Xeon), summing to 2.8 min.", "r²SCAN relaxation (14 atoms, 135 k-points, 5 steps): 32 s on 4 vCPUs (AMD EPYC 9R45).", "r²SCAN single point with band energies, 2 runs (14 atoms, 120 k-points): 11 s (bands at 25 k-points) and 18 s (bands at 152 k-points) on 16 vCPUs.", "r²SCAN single point with band energies (14 atoms, 120 k-points, bands at 361 k-points): 4 s on one H100 GPU.", "r²SCAN single point with band energies (14 atoms, 120 k-points, bands at 33 k-points): 64 s on 4 vCPUs (Intel Xeon Platinum 8488C).", "r²SCAN single point with density of states (14 atoms, 48 k-points, 384-point k-mesh for the density of states): 28 s on 4 vCPUs (AMD EPYC).", "r²SCAN+SOC single point with density of states (14 atoms, 48 k-points, 384-point k-mesh for the density of states): 1.8 min on 16 vCPUs (AMD EPYC).", "r²SCAN+SOC single point with band energies (14 atoms, 48 k-points, bands at 14 k-points): 62 s on 4 vCPUs (Intel Xeon 6975P-C).", "Together these used 61 vCPU-minutes and 4 s of an H100."]}}